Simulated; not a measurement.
{"formula": "VMoS4", "space_group": "P-6m2", "property": "magnetocrystalline anisotropy and orbital moments", "method": {"name": "r²SCAN with spin–orbit coupling, in the projected form, by second variation, summed by tetrahedra", "program": "dft", "known_error": "On 20 ferromagnetic metals in our tests, given their measured structures and orders, it had the measured easy direction for 16 and the anisotropy constant within a factor of two for 10, but another order can reverse its sign. r²SCAN has no unique form for spins that can tilt. On 60 random magnets with small cells, in the DFT code but with smearing, older PAW data and coarser k-meshes, the spin–orbit part in its multicollinear form, which we trust less, differed from the projected form's by a median of 21%, and had the other sign for 6. In the projected form, second variation came within 10% of self-consistent runs for 56 of the 58 of those that had both."}, "notes": ["The anisotropy is for 0 K, and includes the dipolar energy. We haven't tested the orbital moments against measurements.", "An element's sites are numbered as they come in the structure.", "The remaining notes are on the crystal's structure and ground state.", "r²SCAN+rVV10 can give a metal moments that are too large, or that the real one lacks, and can choose the wrong order."], "caution": "The crystal's structure or ground state is in some doubt; see the notes after the results.", "structure": {"cell": {"a": 3.174, "c": 12.288}, "sites": [["V", "1a", 0, 0, 0], ["Mo", "1d", "1/3", "2/3", 0.5], ["S", "2g", 0, 0, 0.3735], ["S", "2h", "1/3", "2/3", 0.1204]], "relaxed_in": "r²SCAN+rVV10", "starting_structure": "a calculated one from the Open Quantum Materials Database"}, "values": {"anisotropy_constant_MJ_per_m3": -0.2, "anisotropy_energy_meV_per_magnetic_atom": -0.13, "easy_plane_at_right_angles_to": "c", "direction_is_clear_of_the_k_point_error": true, "spin_magnetisation_T": 0.11, "orbital_moments_μB": {"spins along c": {"V": -0.007}, "spins along a": {"V": -0.004}}}, "ground_state": {"method": "r²SCAN+rVV10", "program": "dft", "energy_above_hull_meV_per_atom": 7, "magnetic_order": "ferromagnetic", "kind_of_order_is_decided_in_this_method": false}, "notes_on_the_results": {"notes": ["Spin–orbit coupling is added to the collinear state by second variation. In r²SCAN the spin moments within atomic spheres are V 0.90, S2 −0.06 μB.", "The spins lie in the plane at right angles to c. Along c they cost 0.131 meV per magnetic atom more, so K = −0.196 MJ/m³, to within about 0.005 from the k-points and how they are summed.", "In meV per magnetic atom, the energy along a less that along c is made of −0.112 from spin–orbit coupling in second variation with smearing, −0.007 from removing the smearing and −0.012 from the dipolar fields between the atoms (without a sample's shape). Half the change in each element's spin–orbit energy is V −0.091, Mo +0.000, S −0.020. That splits what two elements cause together equally between them, and would add up to the first part if second order were exact.", "Orbital moments are means over a site's atoms, projected on orthogonalised (Löwdin) atomic orbitals, in second variation, and positive where parallel to the atom's spin.", "The anisotropy field 2|K|/M would be 4.7 T, but no field, magnetic hardness or energy product is given as a value where μ₀M is under 0.2 T.", "The dipolar part is summed over the spin density of the run without spin–orbit coupling. It leaves out each atom's field on itself, taking an atom to be all the points that lie nearest to it. With touching spheres as the atoms, it would be −0.013 meV per magnetic atom, in place of −0.012.", "In its projected form, r²SCAN sees the spin density only along the direction that is being tested, so a tilt of the spins away from that direction has no exchange field.", "The finest k-mesh has 3,456 points. The directions' energies are summed on it by tetrahedra, which have no smearing but converge more slowly with the k-mesh. The density, the spin and orbital moments and the elements' shares have a Gaussian smearing of 0.1 eV. The PAW data and the cutoff, of 495 eV, are the defaults of the DFT code.", "The remaining notes are on the crystal's structure and ground state.", "The magnetic order is undecided, since the lowest states are too close to rank with confidence.", "The ground state's bands, in r²SCAN+rVV10, touch or overlap only slightly, and that functional can close a real gap."]}, "run_times": {"this_property": ["r²SCAN single point (6 atoms, 432 k-points, spin-polarised): 13 s on 4 vCPUs (Intel Xeon).", "NumPy and SciPy, dipolar sum over the spin density: 3 s on 4 vCPUs (Intel Xeon).", "r²SCAN single point with force-theorem magnetic anisotropy, continued from the converged state (6 atoms, 432 k-points, 3,456-point k-mesh for the non-self-consistent bands, spin-polarised): 83 s on 4 vCPUs (Intel Xeon).", "Together these used 6.6 vCPU-minutes."]}}